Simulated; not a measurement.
{"material": "amorphous SiO₂/largely crystalline HfO₂ with an oxide layer of 75% Zr and 25% Sr", "family": "dipole layers between amorphous silica and largely crystalline hafnia", "design": {"dopant": "Sr", "codopant": "Zr", "share": 75}, "added_cations_1e14_per_cm2": {"Sr": 1.81, "Zr": 5.44}, "method": "Learned potentials made this structure. NEP89 quenched the two films, and PET-MAD relaxed them, and then, with every mass set to 25 u, melted the middle of the stack at 5000 K, held it at 3200 K for 4.5 ps, cooled it to 1400 K in 9 ps and then to 100 K, and relaxed it. r²SCAN at 500 eV (PAW, Γ point, dipole correction) then relaxed it for up to 12 steps, towards 0.12 eV/Å. Atoms tagged 0 stayed where the potentials put them, and those tagged 2 moved as one body. The undoped stacks' and crystalline oxides' values were calculated beforehand in the DFT code, with the same PAW files. A threshold shift is the vacuum step of a blank, which is the same stack with a layer of HfO₂, less this stack's.", "check_against_measurements": "This method missed its check: for six elements, differences between mean shifts were 0.32 V off, where 0.25 was allowed and predicting no change gives 0.44. That supports a large change's direction, and not its size. The other quantities are unchecked. Measured with Sr alone, in other stacks: the most negative of five caps of unknown dose (Kirsch et al., Applied Physics Letters, 2008), whose shifts were 0.25 to 0.6 V in size (Sivasubramani et al., VLSI Symposium 2007). No measured shift was compared for Zr.", "limits": "There is no silicon channel, gate metal or fixed charge, and the layer was put at the interface by hand. The potentials have no explicit long-range electrostatics. PET-MAD's energies favour large dipoles more than r²SCAN's do, so it probably exaggerates differences between layers. The slab's free faces can set its gap. The melt's height is fixed by an assumed volume for each oxide, which the added thickness mostly repeats.", "note": "This is one small glass. Its step scatters from glass to glass by 0.6 to 1.2 V, depending on the layer, so only the mean of many is a prediction. A state's shares are as the DFT code divides it among the atoms, and another division would give other shares.", "zero_of_the_shifts": "The blank only adds HfO₂ to HfO₂, which should shift nothing, yet its vacuum step lies 0.26 ± 0.05 V from that of the stack with no layer, for an unknown cause. So the zero of these shifts is unsure by about that much, and those from the blank were mostly more negative than the measured ones.", "threshold_shift_of_all_cells_V": {"mean": -0.429, "standard_error": 0.064, "cells": 127, "mean_from_the_stack_with_no_layer": -0.161}, "r2SCAN": {"vacuum_step_hafnia_less_silica_eV": -1.44, "slab_gap_eV": 3.734, "highest_filled_state_shares": {"O": 0.95, "Si": 0.03, "Hf": 0.0, "Zr": 0.01, "Sr": 0.0}, "lowest_empty_state_shares": {"O": 0.42, "Si": 0.0, "Hf": 0.58, "Zr": 0.0, "Sr": 0.0}, "threshold_shift_V": 0.893, "largest_force_left_eV_per_angstrom": 0.053, "dopants": {"Sr": {"effective_coordination_number": 5.91, "oxygen_bond_angstrom": 2.646, "share_of_its_oxygens_on_Si": 0.14, "share_of_its_oxygens_on_Hf": 0.64}, "Zr": {"effective_coordination_number": 4.69, "oxygen_bond_angstrom": 2.041, "share_of_its_oxygens_on_Si": 0.3, "share_of_its_oxygens_on_Hf": 0.52}}, "Si_O_Si_bridges": 45, "oxygens_on_one_Si": 6, "O_O_bonds": 0}, "structure_from_the_learned_potentials": {"cell_angstrom": [10.5, 10.5, 29.0], "elements": "O O Si Si O O O O O Si O O O Si Si Si O O Si O Si O O Si O Si O Si O O O O O O O Si Si O Si O Si Si Si O O O Si Si O Si O O O O Si O O Si O O O O O O Si O O O O O Si O Hf O O O O Hf Hf Hf O O O O O Hf O Hf O Hf O O O O Hf Hf O O Hf O O O Hf Hf Hf O O O O Hf O O Hf O O Hf Hf O O O O O O O O Hf O Hf O O O O Hf O O O Hf Hf O Hf O O Hf O O O O O Zr Zr O Sr O Zr O Zr O Sr Zr O O O O O Zr O", "tags": "0101110001010011111010110011101101100000001000010100000110111011010100112212122211112121211122221212111212221122211211221221111211121221222112121111111111111111111111", "positions_angstrom": [[4.548, 9.423, 6.165], [9.861, 3.47, 9.23], [1.286, 8.733, 8.774], [0.558, 2.461, 9.676], [3.583, 1.945, 13.429], [3.632, 1.782, 10.754], [8.358, 1.677, 8.335], [8.595, 7.397, 7.628], [8.01, 4.345, 7.44], [4.492, 5.563, 9.993], [7.079, 8.586, 5.675], [0.092, 1.33, 10.752], [4.397, 6.359, 8.552], [4.321, 5.8, 7.055], [5.764, 7.497, 11.726], [3.467, 0.977, 12.118], [8.919, 8.498, 9.944], [8.232, 4.549, 12.122], [9.371, 5.542, 11.484], [0.946, 1.65, 8.317], [9.374, 7.222, 9.043], [2.76, 8.645, 8.086], [5.947, 1.493, 9.57], [4.053, 3.558, 13.593], [8.089, 6.135, 5.449], [7.242, 4.876, 6.096], [9.802, 9.644, 12.055], [4.558, 2.368, 9.558], [5.159, 7.469, 13.283], [6.336, 0.711, 5.193], [5.759, 6.032, 10.949], [4.793, 3.958, 9.756], [6.229, 2.314, 7.232], [7.597, 5.156, 14.574], [2.968, 5.674, 10.61], [0.662, 1.818, 6.706], [0.393, 9.435, 6.099], [3.767, 2.085, 8.167], [6.037, 2.273, 5.635], [2.039, 2.406, 6.13], [8.977, 3.139, 7.904], [6.831, 1.205, 8.233], [0.566, 10.406, 11.333], [0.237, 0.528, 5.8], [6.647, 10.227, 7.612], [4.456, 2.57, 5.494], [3.451, 2.866, 6.75], [8.78, 8.41, 11.562], [1.895, 8.942, 5.657], [1.969, 4.633, 11.369], [9.952, 2.892, 6.621], [6.951, 3.549, 5.123], [3.434, 4.455, 7.032], [9.718, 8.455, 5.506], [8.378, 7.651, 6.041], [7.888, 2.61, 13.958], [1.711, 3.381, 10.338], [3.227, 8.516, 6.512], [1.866, 0.268, 12.387], [0.432, 5.065, 11.707], [4.466, 10.305, 12.262], [3.613, 6.975, 6.185], [5.633, 3.838, 13.162], [7.173, 8.345, 11.83], [6.135, 9.835, 6.115], [9.026, 5.879, 9.9], [0.512, 7.299, 8.95], [9.354, 7.025, 12.164], [0.296, 9.447, 7.712], [5.799, 5.492, 6.489], [7.307, 4.048, 13.434], [1.327, 9.497, 10.212], [1.379, 0.196, 22.347], [5.214, 8.95, 21.868], [8.91, 7.195, 20.041], [0.011, 0.2, 23.82], [0.641, 9.305, 18.121], [9.216, 1.945, 23.447], [1.379, 7.196, 22.346], [9.216, 8.944, 23.45], [3.881, 3.66, 15.191], [0.989, 7.363, 20.152], [6.143, 5.46, 18.293], [8.867, 0.111, 20.101], [5.259, 7.199, 23.826], [7.401, 7.15, 18.585], [8.071, 0.195, 23.876], [4.833, 5.392, 19.834], [2.491, 1.946, 22.063], [10.196, 5.623, 19.64], [3.705, 3.787, 20.373], [0.749, 9.345, 15.431], [0.012, 7.199, 23.82], [8.071, 3.696, 23.874], [3.964, 8.944, 23.451], [6.628, 7.196, 22.352], [0.045, 7.121, 17.182], [10.464, 5.452, 21.863], [2.071, 0.272, 18.428], [7.739, 1.946, 22.064], [5.777, 0.564, 17.104], [9.244, 3.676, 16.606], [7.61, 3.805, 18.289], [1.379, 3.696, 22.346], [4.669, 8.916, 19.667], [8.07, 7.195, 23.877], [5.26, 0.198, 23.825], [7.74, 5.447, 22.063], [9.439, 3.753, 19.875], [7.292, 0.075, 18.352], [7.742, 8.945, 22.064], [5.26, 3.698, 23.826], [3.963, 5.445, 23.452], [0.979, 0.17, 20.264], [8.25, 1.872, 18.451], [3.964, 1.945, 23.453], [9.494, 8.786, 16.446], [6.133, 7.186, 20.282], [10.465, 8.95, 21.864], [5.213, 5.451, 21.869], [3.673, 6.95, 19.448], [0.011, 3.697, 23.818], [2.819, 3.697, 23.874], [5.978, 8.691, 18.21], [4.165, 2.859, 18.056], [9.923, 1.775, 19.761], [6.382, 3.526, 20.049], [6.628, 0.195, 22.353], [6.146, 0.21, 20.055], [8.541, 8.94, 18.33], [0.786, 1.884, 18.331], [2.819, 0.196, 23.875], [1.927, 7.303, 18.139], [10.464, 1.951, 21.861], [2.492, 8.946, 22.06], [3.353, 9.461, 14.555], [9.215, 5.446, 23.448], [6.628, 3.696, 22.352], [5.213, 1.951, 21.868], [4.691, 2.155, 19.877], [2.677, 6.957, 16.294], [2.818, 7.196, 23.873], [10.031, 8.974, 19.84], [2.491, 5.446, 22.062], [8.536, 0.132, 16.326], [0.398, 5.312, 15.117], [2.758, 1.036, 16.538], [9.603, 7.544, 14.839], [9.017, 5.767, 15.858], [8.929, 2.015, 15.568], [3.214, 9.012, 18.178], [4.926, 8.194, 15.931], [2.877, 4.275, 12.703], [4.911, 2.225, 16.426], [3.621, 0.422, 19.747], [1.881, 0.327, 14.889], [0.314, 1.721, 15.016], [1.508, 3.664, 16.664], [3.51, 8.534, 12.686], [6.644, 3.135, 16.671], [1.338, 5.3, 18.585], [1.886, 7.454, 13.083], [4.507, 8.147, 10.95], [7.759, 7.392, 16.532], [1.157, 7.145, 14.874], [8.695, 5.538, 18.129]]}, "structure_after_r2SCAN": {"cell_angstrom": [10.5, 10.5, 29.0], "elements": "O O Si Si O O O O O Si O O O Si Si Si O O Si O Si O O Si O Si O Si O O O O O O O Si Si O Si O Si Si Si O O O Si Si O Si O O O O Si O O Si O O O O O O Si O O O O O Si O Hf O O O O Hf Hf Hf O O O O O Hf O Hf O Hf O O O O Hf Hf O O Hf O O O Hf Hf Hf O O O O Hf O O Hf O O Hf Hf O O O O O O O O Hf O Hf O O O O Hf O O O Hf Hf O Hf O O Hf O O O O O Zr Zr O Sr O Zr O Zr O Sr Zr O O O O O Zr O", "tags": "0101110001010011111010110011101101100000001000010100000110111011010100112212122211112121211122221212111212221122211211221221111211121221222112121111111111111111111111", "positions_angstrom": [[4.548, 9.423, 6.165], [9.843, 3.486, 9.226], [1.286, 8.733, 8.774], [0.542, 2.48, 9.65], [3.549, 2.041, 13.429], [3.633, 1.858, 10.76], [8.358, 1.677, 8.335], [8.595, 7.397, 7.628], [8.01, 4.345, 7.44], [4.471, 5.582, 9.986], [7.079, 8.586, 5.675], [0.072, 1.363, 10.734], [4.397, 6.359, 8.552], [4.321, 5.8, 7.055], [5.704, 7.584, 11.697], [3.472, 1.06, 12.12], [8.914, 8.528, 9.925], [8.147, 4.602, 12.027], [9.309, 5.57, 11.418], [0.946, 1.65, 8.317], [9.37, 7.248, 9.033], [2.76, 8.645, 8.086], [5.946, 1.512, 9.567], [3.942, 3.692, 13.489], [8.089, 6.135, 5.449], [7.242, 4.876, 6.096], [9.792, 9.676, 12.02], [4.566, 2.397, 9.549], [5.044, 7.567, 13.23], [6.336, 0.711, 5.193], [5.696, 6.101, 10.959], [4.804, 3.986, 9.746], [6.229, 2.314, 7.232], [7.399, 5.388, 14.386], [2.929, 5.719, 10.543], [0.662, 1.818, 6.706], [0.393, 9.435, 6.099], [3.767, 2.085, 8.167], [6.037, 2.273, 5.635], [2.039, 2.406, 6.13], [8.977, 3.139, 7.904], [6.831, 1.205, 8.233], [0.551, 10.439, 11.298], [0.237, 0.528, 5.8], [6.647, 10.227, 7.612], [4.456, 2.57, 5.494], [3.451, 2.866, 6.75], [8.755, 8.441, 11.542], [1.895, 8.942, 5.657], [1.896, 4.684, 11.256], [9.952, 2.892, 6.621], [6.951, 3.549, 5.123], [3.434, 4.455, 7.032], [9.718, 8.455, 5.506], [8.378, 7.651, 6.041], [7.72, 2.778, 13.893], [1.707, 3.416, 10.244], [3.227, 8.516, 6.512], [1.855, 0.346, 12.331], [0.36, 5.073, 11.606], [4.469, 10.388, 12.277], [3.613, 6.975, 6.185], [5.504, 3.958, 13.04], [7.144, 8.381, 11.808], [6.135, 9.835, 6.115], [8.971, 5.905, 9.846], [0.512, 7.299, 8.95], [9.333, 7.046, 12.113], [0.296, 9.447, 7.712], [5.799, 5.492, 6.489], [7.166, 4.198, 13.324], [1.329, 9.519, 10.202], [0.988, 0.561, 22.177], [4.823, 9.315, 21.698], [8.579, 7.525, 19.88], [-0.38, 0.565, 23.65], [0.338, 9.627, 17.957], [8.826, 2.311, 23.277], [0.988, 7.561, 22.176], [8.826, 9.31, 23.28], [3.682, 3.938, 15.049], [0.652, 7.713, 19.995], [5.78, 5.836, 18.112], [8.528, 0.444, 19.906], [4.868, 7.564, 23.656], [7.084, 7.475, 18.432], [7.68, 0.561, 23.705], [4.49, 5.745, 19.666], [2.1, 2.311, 21.893], [9.877, 5.962, 19.437], [3.359, 4.144, 20.164], [0.535, 9.557, 15.296], [-0.379, 7.564, 23.65], [7.68, 4.062, 23.704], [3.573, 9.31, 23.281], [6.237, 7.561, 22.182], [-0.286, 7.395, 17.122], [10.073, 5.817, 21.693], [1.763, 0.598, 18.273], [7.348, 2.312, 21.894], [5.582, 0.862, 16.868], [8.948, 3.96, 16.44], [7.256, 4.129, 18.117], [0.988, 4.061, 22.176], [4.36, 9.282, 19.501], [7.68, 7.56, 23.707], [4.869, 0.563, 23.654], [7.349, 5.812, 21.893], [9.175, 4.087, 19.706], [7.018, 0.383, 18.189], [7.351, 9.311, 21.894], [4.869, 4.063, 23.656], [3.572, 5.811, 23.282], [0.625, 0.534, 20.085], [7.913, 2.217, 18.296], [3.573, 2.31, 23.283], [9.238, 9.057, 16.303], [5.799, 7.548, 20.115], [10.074, 9.316, 21.693], [4.822, 5.816, 21.699], [3.34, 7.304, 19.307], [-0.38, 4.063, 23.648], [2.428, 4.062, 23.704], [5.675, 9.028, 18.048], [3.748, 3.064, 17.875], [9.602, 2.113, 19.563], [6.022, 3.89, 19.873], [6.238, 0.56, 22.182], [5.799, 0.563, 19.864], [8.239, 9.239, 18.158], [0.436, 2.179, 18.086], [2.428, 0.561, 23.705], [1.63, 7.635, 18.012], [10.073, 2.316, 21.691], [2.102, 9.312, 21.89], [3.16, 9.553, 14.456], [8.824, 5.811, 23.278], [6.237, 4.062, 22.182], [4.822, 2.317, 21.698], [4.343, 2.502, 19.705], [2.381, 7.195, 16.193], [2.427, 7.561, 23.703], [9.702, 9.303, 19.665], [2.1, 5.812, 21.892], [8.355, 0.431, 16.217], [0.158, 5.596, 15.016], [2.536, 1.243, 16.383], [9.365, 7.807, 14.704], [8.757, 6.041, 15.722], [8.85, 2.247, 15.443], [2.895, 9.347, 18.046], [4.77, 8.245, 15.796], [2.749, 4.309, 12.592], [4.611, 2.46, 16.271], [3.274, 0.762, 19.623], [1.727, 0.491, 14.748], [0.201, 1.939, 14.832], [1.337, 4.012, 16.55], [3.411, 8.641, 12.588], [6.234, 3.521, 16.571], [1.066, 5.617, 18.468], [1.748, 7.601, 12.94], [4.478, 8.257, 10.892], [7.468, 7.69, 16.356], [0.931, 7.411, 14.72], [8.35, 5.845, 17.966]]}, "run_times": ["melt and quench of 2 cells with the learned potential PET-MAD, 64 runs (166 atoms): 2,000 to 5,212 s each on 4 vCPUs (AMD EPYC, Intel Xeon).", "r²SCAN relaxation, 128 runs (166 atoms): 101 to 847 s each on 16 vCPUs (AMD EPYC, Intel Xeon).", "HSE06 single point, 4 runs (166 atoms): 490 to 643 s each on 16 vCPUs (AMD EPYC)."]}